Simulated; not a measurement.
{"formula": "Sc8CP3S3", "space_group": "R-3m", "property": "relaxed structure and formation energy", "method": {"name": "r²SCAN", "program": "dft", "known_error": "On compounds other than oxides and halides in our tests, it missed measured formation enthalpies by 0.06 eV per atom and volumes by 1.6% on average. Its competing phases and elements may have used any of our builds. Put on one zero, their energies agreed within 0.13 meV per atom in nine of ten, but about one magnetic run in fifty ended in another state."}, "notes": ["A learned potential took the relaxation's first steps, and DFT finished it. No distortion of lower symmetry was looked for, except any that an order of spins or orbitals brings, so the crystal may be unstable against one.", "The hull is built from a list of measured and predicted phases of these elements, in the same method. Most of those were relaxed by a learned potential and then loosely by DFT, which in a few left the potential's cell as it was.", "In our tests the cohesive energies of 22 transition metals missed by 0.4 eV per atom on average, and a compound carries its elements' errors in proportion.", "The states at the Fermi level are averaged over about 0.1 eV.", "A label such as Sc1 counts that element's sites, in the structure's order.", "Our list of phases has no other structure of this formula, so none was compared."], "structure": {"cell": {"a": 7.349, "c": 18.006}, "sites": [["Sc", "6c", 0, 0, 0.2533], ["Sc", "18h", 0.1515, 0.8485, 0.0742], ["C", "3a", 0, 0, 0], ["P", "9e", 0.5, 0, 0], ["S", "9d", 0.5, 0, 0.5]], "relaxed_in": "r²SCAN", "before_relaxation": {"source": "a calculated one from the Alexandria database", "space_group": "R-3m", "cell": {"a": 7.366, "c": 18.047}, "sites": [["Sc", "6c", 0, 0, 0.2533], ["Sc", "18h", 0.1506, 0.8494, 0.0738], ["C", "3a", 0, 0, 0], ["P", "9e", 0.5, 0, 0], ["S", "9d", 0.5, 0, 0.5]]}}, "values": {"formation_energy_eV_per_atom": -1.666, "energy_above_hull_meV_per_atom": 43, "cohesive_energy_eV_per_atom": 5.59, "band_gap_eV": 0.0, "states_at_fermi_level_per_eV_per_atom": 0.49, "unenhanced_sommerfeld_coefficient_mJ_per_K2_per_mol_of_atoms": 1.16, "density_g_per_cm3": 3.32, "volume_Å3_per_atom": 18.71, "magnetic_order": "none", "dimensions_of_bonding": 3, "is_polar": false, "nearest_neighbours_Å": {"Sc–C": 2.35, "Sc–P": 2.56, "Sc–S": 2.63}, "neighbours": {"Sc1": "3 P at 2.56 Å, 3 S at 2.63 Å and 12 Sc (3 at 3.62, 6 at 3.68 and 3 at 3.76 Å) [ScP₃S₃ octahedron]", "Sc2": "1 C at 2.35 Å, 2 P at 2.60 Å, 2 S at 2.63 Å and 8 Sc at 3.30 to 3.76 Å", "C": "6 Sc at 2.35 Å", "P": "6 Sc (2 at 2.56 and 4 at 2.60 Å)", "S": "6 Sc at 2.63 Å"}, "lowest_mixture_of_other_formulas": [{"formula": "Sc3CS2", "space_group": "C2/m", "share_of_atoms": 0.4, "formation_energy_eV_per_atom": -1.777, "structure_is_by_analogy": true}, {"formula": "Sc3P2", "space_group": "Pnma", "share_of_atoms": 0.333, "formation_energy_eV_per_atom": -1.425, "structure_is_from": "the Materials Project"}, {"formula": "Sc2PS", "space_group": "R-3m", "share_of_atoms": 0.267, "formation_energy_eV_per_atom": -1.966, "structure_is_by_analogy": true}], "energy_above_that_mixture_meV_per_atom": 43}, "notes_on_the_results": {"notes": ["Through its 3 P and 3 S, Sc1 shares edges with 12 Sc, and corners with 6 Sc (Sc–P/S–Sc 180°). Through its 1 C, 2 P and 2 S, Sc2 shares edges with 8 Sc, and corners with 9 Sc (Sc–P/S/C–Sc 101 to 180°).", "The formation energy is relative to hcp Sc (ferromagnetic in r²SCAN, unlike the real metal; the moments lower that metal by about 40 meV per Sc atom), graphite, black P (measured enthalpies usually start from red P or else from white P, which lies higher) and orthorhombic S₈.", "No lower state came from starting with parallel or opposed spins."]}, "run_times": {"relaxation_and_ground_state": ["The learned potential PET-MAD, first guess at the structure, which DFT may not use (15 atoms): 12 s on 4 vCPUs (AMD EPYC).", "r²SCAN single point, 7 runs (15 atoms): from 10 s (128 k-points, light settings) to 34 s (5×5×5 k-mesh, spin-polarised, light settings) on 4 vCPUs (AMD EPYC), summing to 2.1 min.", "r²SCAN single point, 5 runs: from 9 s (15 atoms, 7×7×7 k-mesh) to 20 s (15 atoms, 5×5×5 k-mesh, spin-polarised, light settings) on 16 vCPUs (AMD EPYC), summing to 69 s.", "r²SCAN relaxation (15 atoms, 5×5×5 k-mesh, 5 steps): 10 s on 16 vCPUs (AMD EPYC).", "r²SCAN single point with band energies (15 atoms, 196 k-points, bands at 101 k-points): 14 s on 16 vCPUs (AMD EPYC).", "Together these used 34 vCPU-minutes."]}}